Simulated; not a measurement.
{"series": "Loss of iPr from Sc(iPr)Z2 as a radical, in the gas", "what_changes": "the ligand Z, which stays", "about": "These values are gathered from the members' own records, and the series may have further members that aren't given here. A pair of members is compared in the methods that have both. The methods disagree on it if two put it in opposite orders, each by more than any stated margin, and it's otherwise too close to tell if one is within that margin. Signs are counted likewise. A percentage is null where the mean size is within the margin. Agreement between methods doesn't show that they're right.", "quantities": [{"quantity": "the reaction's enthalpy at 298 K, in kJ/mol", "methods_and_checks": ["Single points, in Gaussian bases, on PBE0-D3(BJ) structures, with shared vibrational and spin–orbit terms. CCSD(T) is in a triple-zeta basis, with MP2's correction to quadruple zeta. A member may never have been made. The check that follows covers only the members that are marked as within it. On 30 measured transition metals' bond enthalpies (nearly all to F, Cl or methyl, and none of them to Zr or Hf), ωB97M-V is off by a mean of 18 kJ/mol (4.8%), and passes the marks that were set beforehand."], "members": [{"member": "ScCp2(iPr) (Z = Cp)", "ωB97M-V": 223.0, "PBE0-D3(BJ)": 210.8, "r²SCAN-D4": 210.0, "ωB97M(2)": 239.2, "CCSD(T)": 243.1}, {"member": "Sc(iPr)3 (Z = iPr, isopropyl)", "ωB97M-V": 270.8, "PBE0-D3(BJ)": 253.1, "r²SCAN-D4": 244.7, "ωB97M(2)": 268.3, "CCSD(T)": 281.7}, {"member": "Sc(iPr)Cl2 (Z = Cl)", "ωB97M-V": 254.7, "PBE0-D3(BJ)": 250.9, "r²SCAN-D4": 245.7, "ωB97M(2)": 262.2, "CCSD(T)": 274.0}], "agreement": {"margin": 4.0, "all methods": {"on_each_member's_sign": {"agree": 3, "disagree": 0}, "on_each_pair's_order": {"agree": 2, "disagree": 0, "too_close_to_tell": 1}}, "PBE0-D3(BJ) against ωB97M-V": {"on_each_member's_sign": {"agree": 3, "disagree": 0}, "on_each_pair's_order": {"agree": 2, "disagree": 0, "too_close_to_tell": 1}, "mean_difference": -11.2, "mean_absolute_difference_as_percent_of_the_mean_size": 4.5, "mean_absolute_difference_in_changes_between_members_as_percent_of_their_mean_size": 29.1}, "r²SCAN-D4 against ωB97M-V": {"on_each_member's_sign": {"agree": 3, "disagree": 0}, "on_each_pair's_order": {"agree": 2, "disagree": 0, "too_close_to_tell": 1}, "mean_difference": -16.0, "mean_absolute_difference_as_percent_of_the_mean_size": 6.4, "mean_absolute_difference_in_changes_between_members_as_percent_of_their_mean_size": 35.8}, "ωB97M(2) against ωB97M-V": {"on_each_member's_sign": {"agree": 3, "disagree": 0}, "on_each_pair's_order": {"agree": 3, "disagree": 0}, "mean_difference": 7.07, "mean_absolute_difference_as_percent_of_the_mean_size": 3.5, "mean_absolute_difference_in_changes_between_members_as_percent_of_their_mean_size": 39.1}, "CCSD(T) against ωB97M-V": {"on_each_member's_sign": {"agree": 3, "disagree": 0}, "on_each_pair's_order": {"agree": 3, "disagree": 0}, "mean_difference": 16.8, "mean_absolute_difference_as_percent_of_the_mean_size": 6.7, "mean_absolute_difference_in_changes_between_members_as_percent_of_their_mean_size": 19.2}}}, {"quantity": "the length of the bond that breaks, in Å", "methods_and_checks": ["Relaxed in PBE0-D3(BJ), in the DFT code. On 33 measured gas-phase bond lengths, PBE0-D3(BJ) is off by a mean of 0.009 Å (0.5%), and passes the marks that were set beforehand."], "members": [{"member": "ScCp2(iPr) (Z = Cp)", "PBE0-D3(BJ)": 2.221}, {"member": "Sc(iPr)3 (Z = iPr, isopropyl)", "PBE0-D3(BJ)": 2.183}, {"member": "Sc(iPr)Cl2 (Z = Cl)", "PBE0-D3(BJ)": 2.122}]}]}